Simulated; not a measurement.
{"formula": "Sr3Y(BO3)3", "space_group": "R-3", "property": "surface energy and band edges", "of": {"face": "(1 0 -1 1)", "terminations": ["Sr, with 2 O at 0.26 Å beneath it as cut", "O, with B at 0.21 Å beneath it as cut"]}, "method": {"name": "r²SCAN on a slab", "program": "dft"}, "notes": ["The cut breaks 13.6 Sr–O (2.47 to 3.14 Å), 3.4 Y–O (2.29 Å) and 1.7 B–O (1.39 Å) bonds per nm², for the two new faces together.", "The slab's two sides differ, so its energy and stress are their means, and any pair of numbers is in the order of the terminations.", "The slab is bare and stoichiometric. A learned potential (PET-OMat) chose its cut.", "The remaining notes are on the crystal's structure and ground state.", "The gap in r²SCAN is typically 20 to 30% too narrow, by our tests."], "caution": "Some of these results are doubtful; see the notes after them.", "structure": {"cell": {"a": 12.372, "c": 9.382}, "sites": [["Sr", "18f", 0.0418, 0.4647, 0.3132], ["Y", "3a", 0, 0, 0], ["Y", "3b", 0, 0, 0.5], ["B", "18f", 0.0561, 0.2013, 0.2378], ["O", "18f", 0.0068, 0.7408, 0.8072], ["O", "18f", 0.0465, 0.8797, 0.1443], ["O", "18f", 0.0584, 0.1763, 0.3816]], "relaxed_in": "r²SCAN", "starting_structure": "a calculated one from the Materials Project", "slab": {"atoms": 96, "thickness_A": 21.2, "surface_cell": {"a": 7.8, "b": 7.8, "gamma": 105.0}}}, "values": {"mean_surface_energy_J_per_m2": null, "ionisation_energy_eV": null, "electron_affinity_eV": null}, "ground_state": {"method": "r²SCAN", "program": "dft", "energy_above_hull_meV_per_atom": 7, "magnetic_order": "none"}, "notes_on_the_results": {"notes": ["As cut, the slab has an electric field inside, from a polar cut or from charge that passes between its sides, and it wasn't relaxed. Another termination of this face needn't have one. Such a field tilts a slab's levels, and makes its energy depend on its thickness. So its figures are unreliable, and none is given as a value."], "on_the_method": {"known_error": "None applies, since it gives no value."}}, "run_times": {"this_property": ["The learned potential PET-OMat, first guess at the structure, which DFT may not use (32 atoms): 18 s on 4 vCPUs (AMD EPYC).", "The learned potential PET-OMat, screening and relaxations of candidate slabs, 6 runs: from 8 s (at most 128 atoms) to 15 min (at most 128 atoms, 12 faces) on 16 vCPUs (Intel Xeon), summing to 33 min.", "r²SCAN relaxation in a fixed cell, 5 runs (cell with vacuum): from 39 s (64 atoms, 6 k-points, 7 steps) to 4.7 min (160 atoms, 3 k-points, 22 steps) on 16 vCPUs (AMD EPYC), summing to 13 min.", "r²SCAN single point, 13 runs: from 20 s (64 atoms, 24 k-points) to 13 min (160 atoms, 36 k-points, cell with vacuum) on 16 vCPUs (AMD EPYC), summing to 33 min.", "r²SCAN single point, 4 runs (32 atoms): from 17 s (54 k-points) to 28 s (36 k-points) on 4 vCPUs (AMD EPYC), summing to 91 s.", "r²SCAN single point with band energies (224 atoms, 3 k-points, bands at 11 k-points, cell with vacuum): 6.8 min on 16 vCPUs (AMD EPYC).", "r²SCAN single point with band energies (32 atoms, 3×3×3 k-mesh, bands at 1 k-point): 10 s on 4 vCPUs (AMD EPYC).", "HSE06 single point with band energies (32 atoms, 3×3×3 k-mesh, bands at 1 k-point): 31 s on 16 vCPUs (AMD EPYC).", "HSE06 single point (160 atoms, 2 k-points, cell with vacuum): 6.7 h on 32 vCPUs (Intel Xeon).", "Together these used 238 vCPU-hours.", "These runs were for 6 cuts of its faces together."]}}